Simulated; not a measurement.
{"formula": "Y2Fe3Rh2B4", "space_group": "Fmmm", "property": "Bader charges", "method": {"name": "r²SCAN, with Bader's analysis of the density", "program": "our DFT code", "known_error": "In our tests on over 100 crystals, our DFT code's and VASP's mean charges of an element differed by 0.01 e in the median, and by about 0.3 e at most, in perchlorates, where our DFT code's match a calculation with all the electrons."}, "notes": ["Sites are numbered by element in the order of the structure's list, and are given only where an element's atoms differ by 0.05 e or more.", "A Bader charge is not an oxidation state: in a salt it's usually smaller, and in an alloy it also counts how the atoms share the space.", "Our own script averages the atoms' charges, and gives any maximum of the density on a bond between two like atoms of a non-metal or metalloid to those atoms.", "Electrons between the atoms, as in an electride, count as an atom's unless the density has a maximum there.", "The remaining notes are on the crystal's structure and ground state.", "r²SCAN puts the magnetic metals Cr, Fe and Co too low in energy beside many of their compounds, so one that has been made can seem unstable, most of all where that element is among its competing phases.", "r²SCAN can give a metal moments that are too large, or that the real one lacks, and can choose the wrong order."], "structure": {"cell": {"a": 5.312, "b": 9.163, "c": 11.084}, "sites": [["Y", "8i", 0, 0, 0.3531], ["Fe", "4a", 0, 0, 0], ["Fe", "8f", 0.25, 0.25, 0.25], ["Rh", "8e", 0.25, 0.25, 0], ["B", "16m", 0, 0.1576, 0.1405]], "relaxed_in": "r²SCAN", "starting_structure": "a calculated one from the Open Quantum Materials Database"}, "values": {"mean_charges_e": {"Y": 1.75, "Fe": -0.03, "Rh": -0.54, "B": -0.58}, "charges_of_unlike_sites_e": {"Fe1": 0.17, "Fe2": -0.13}, "mean_basin_volumes_Å3": {"Y": 13.9, "Fe": 11.8, "Rh": 16.2, "B": 9.9}}, "ground_state": {"method": "r²SCAN", "program": "our DFT code", "energy_above_hull_meV_per_atom": 95, "magnetic_order": "antiferromagnetic"}, "run_times": {"this_property": ["Our DFT code, r²SCAN single point with Bader charges (22 atoms, 360 k-points, spin-polarised): 68 s on 16 vCPUs (AMD EPYC)."]}}